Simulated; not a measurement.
{"formula": "SrNi4B", "space_group": "P6/mmm", "property": "plasma frequency and Fermi velocity", "method": {"name": "r²SCAN", "program": "The DFT code and BoltzTraP2 26.3.1", "known_error": "In our tests on 28 metals, its plasma frequencies missed the measured ones by 13% in the median and were mostly too high, most of all in the magnets Fe and FeSn, at 1.7 and 2.6 times the measured."}, "notes": ["BoltzTraP2 interpolated the bands from 296 irreducible k-points. The sums over the Fermi surface are at 300 K, without spin–orbit coupling. The plasma frequency is Drude's, unscreened. All electrons are taken to have one mean free path λ, which isn't calculated. Correlations that make electrons heavier are left out."], "structure": {"cell": {"a": 5.135, "c": 6.776}, "sites": [["Sr", "1a", 0, 0, 0], ["Sr", "1b", 0, 0, 0.5], ["Ni", "2c", "1/3", "2/3", 0], ["Ni", "6i", 0.5, 0, 0.2969], ["B", "2d", "1/3", "2/3", 0.5]], "relaxed_in": "r²SCAN", "starting_structure": "a calculated one from the Alexandria database"}, "values": {"plasma_frequency_eV": 2.67, "rms_fermi_velocity_1e5_m_per_s": 2.81, "resistivity_times_mean_free_path_1e-16_ohm_m2": 21.0, "lowest_plasma_frequency_eV": 2.56, "highest_plasma_frequency_eV": 2.87, "resistivity_times_mean_free_path_along_best_axis_1e-16_ohm_m2": 18.3, "resistivity_times_mean_free_path_along_worst_axis_1e-16_ohm_m2": 22.7}, "ground_state": {"method": "r²SCAN", "program": "dft", "energy_above_hull_meV_per_atom": 33, "magnetic_order": "none"}, "notes_on_the_results": {"notes": ["The plasma frequency is 2.56 eV in the ab plane and 2.87 along c, with a root mean square of 2.67. On their own k-mesh, these sums have 0.44 states per eV and atom at the Fermi level.", "The resistivity times λ is 22.7 × 10⁻¹⁶ Ω m² in the ab plane and 18.3 along c, with a harmonic mean of 21.0."]}, "run_times": {"this_property": ["r²SCAN single point with band energies (12 atoms, 384 k-points, bands at 48 k-points): 21 s on 4 vCPUs (AMD EPYC).", "r²SCAN single point with band energies, 4 runs (12 atoms, 384 k-points): from 11 s (bands at 126 k-points) to 21 s (bands at 320 k-points) on 16 vCPUs (AMD EPYC), summing to 64 s.", "BoltzTraP2, band interpolation and Boltzmann transport, 3 runs (12 atoms, 8 bands): from 5 s (296 irreducible k-points) to 7 s (126 irreducible k-points) on 4 vCPUs (AMD EPYC), summing to 18 s.", "Together these used 20 vCPU-minutes."]}}